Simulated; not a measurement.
{"material": "amorphous SiO₂/largely crystalline HfO₂ with an oxide layer of C, at 3.6×10¹⁴ cations/cm²", "family": "thinner and thicker dipole layers between amorphous silica and largely crystalline hafnia", "design": {"dopant": "C", "codopant": null, "share": 50, "cations": 4}, "added_cations_1e14_per_cm2": {"C": 3.63}, "method": "Learned potentials made this structure. NEP89 quenched the two films, and PET-MAD relaxed them, and then, with every mass set to 25 u, melted the middle of the stack at 5000 K, held it at 3200 K for 4.5 ps, cooled it to 1400 K in 9 ps and then to 100 K, and relaxed it. r²SCAN at 500 eV (PAW, Γ point, dipole correction) then relaxed it for up to 12 steps, towards 0.12 eV/Å. Atoms tagged 0 stayed where the potentials put them, and those tagged 2 moved as one body. The undoped stacks' and crystalline oxides' values were calculated beforehand in the DFT code, with the same PAW files. A threshold shift is the vacuum step of a blank, which is the same stack with a layer of HfO₂, less this stack's. In trials with C alone, at eight cations a cell, no chain of bonds joined the silica to the hafnia in 12 of 16 cells. The shift of such a cell is that of two separate faces with the oxide between them, and not of a bonded gate stack. About half of the carbon was free CO₂. The blank's layer has as many cations as this one. What HSE06 adds to the blank is taken from a blank with eight. No cell was tested for whether bonds still join the silica to the hafnia.", "check_against_measurements": "At this dose the method failed its check. With La, Al and Y, mean shifts from the blank were 0.165 V off, where predicting no shift gives 0.166, though the three came out in the measured order. From the stack with no layer, which wasn't the check's zero, they were 0.05 V off. The measured values were interpolated or scaled from other doses, and the other elements and quantities are unchecked at this one. No measured shift was compared for C.", "limits": "There is no silicon channel, gate metal or fixed charge, and the layer was put at the interface by hand. The potentials have no explicit long-range electrostatics. PET-MAD's energies favour large dipoles more than r²SCAN's do, so it probably exaggerates differences between layers. The slab's free faces can set its gap. The melt's height is fixed by an assumed volume for each oxide, which the added thickness mostly repeats.", "note": "This is one small glass. Its step scatters from glass to glass by 0.6 to 1.2 V, depending on the layer, so only the mean of many is a prediction. A state's shares are as the DFT code divides it among the atoms, and another division would give other shares.", "zero_of_the_shifts": "The blank only adds HfO₂ to HfO₂, which should shift nothing, yet its vacuum step lies 0.21 ± 0.05 V from that of the stack with no layer, for an unknown cause. So the zero of these shifts is unsure by about that much, and those from the blank were mostly more negative than the measured ones.", "r2SCAN": {"vacuum_step_hafnia_less_silica_eV": 0.358, "slab_gap_eV": 3.125, "highest_filled_state_shares": {"O": 0.96, "Si": 0.0, "Hf": 0.04, "C": 0.0}, "lowest_empty_state_shares": {"O": 0.56, "Si": 0.42, "Hf": 0.02, "C": 0.0}, "threshold_shift_V": -1.278, "largest_force_left_eV_per_angstrom": 0.115, "dopants": {"C": {"effective_coordination_number": 2.68, "oxygen_bond_angstrom": 1.25, "share_of_its_oxygens_on_Si": 0.09, "share_of_its_oxygens_on_Hf": 0.82}}, "Si_O_Si_bridges": 43, "oxygens_on_one_Si": 9, "O_O_bonds": 0}, "structure_from_the_learned_potentials": {"cell_angstrom": [10.5, 10.5, 28.0], "elements": "O Si O Si O O O O O O Si O Si O O O O Si O Si O O O Si O O Si O O O O Si Si Si O O Si O Si O O O O O O O Si Si Si O Si O Si Si O Si O O O O Si O Si Si O O O O O O Si O O Hf O O Hf Hf Hf Hf O Hf O O Hf O Hf Hf Hf Hf O Hf O O O Hf O O Hf Hf O O O O O O O O O O O Hf Hf O O O O O Hf O Hf Hf O Hf Hf O O O Hf O O O O O O O Hf O O O O O O O C O C O C O O C O O O O", "tags": "011100111010010010100100011001100000111000110001110100000111101111111011211212222112122221111221122112222122121211212221211211122221121111121211111111111111", "positions_angstrom": [[3.092, 1.121, 7.378], [8.51, 8.877, 10.333], [4.463, 5.977, 15.02], [4.895, 9.282, 12.294], [2.183, 6.984, 5.587], [3.866, 6.94, 7.627], [1.584, 2.236, 9.359], [9.747, 8.356, 9.404], [2.453, 0.924, 11.787], [9.058, 6.115, 8.296], [2.481, 10.05, 10.91], [5.565, 9.463, 7.22], [1.804, 0.98, 8.343], [7.519, 4.553, 9.935], [3.583, 2.873, 5.564], [0.832, 9.074, 6.225], [7.986, 2.045, 10.237], [8.568, 6.41, 6.786], [2.014, 10.23, 9.364], [7.041, 9.083, 7.781], [3.903, 4.361, 7.861], [8.212, 7.814, 11.521], [1.005, 6.893, 7.898], [4.42, 4.039, 6.347], [9.868, 6.897, 5.896], [5.196, 7.72, 12.444], [6.427, 0.991, 13.246], [9.535, 0.22, 5.217], [8.294, 2.97, 7.847], [9.986, 3.697, 9.676], [4.006, 9.478, 10.932], [8.001, 0.454, 5.75], [0.483, 0.132, 5.952], [3.167, 1.306, 5.773], [6.786, 10.088, 5.012], [8.024, 4.979, 6.163], [1.699, 5.559, 10.977], [7.867, 6.656, 13.847], [6.286, 5.219, 10.631], [7.524, 7.674, 7.028], [7.779, 2.079, 5.571], [0.487, 0.898, 7.399], [7.183, 8.949, 9.382], [10.315, 7.391, 13.025], [7.997, 10.326, 7.279], [5.934, 3.531, 6.553], [3.774, 6.914, 5.983], [8.459, 3.324, 9.395], [0.634, 2.882, 10.495], [1.481, 8.937, 11.587], [7.532, 3.424, 6.495], [5.378, 5.891, 9.531], [3.947, 5.738, 8.734], [5.308, 9.598, 5.623], [4.627, 8.132, 5.271], [0.841, 7.464, 6.374], [4.285, 0.281, 5.205], [5.988, 5.127, 12.136], [6.276, 10.154, 12.29], [8.944, 10.262, 11.005], [8.778, 1.298, 11.445], [4.343, 5.45, 5.519], [10.308, 6.886, 9.012], [8.74, 7.767, 13.086], [4.064, 9.893, 13.54], [0.346, 6.186, 10.349], [1.487, 3.994, 11.327], [2.862, 5.727, 9.884], [7.898, 1.564, 12.779], [1.712, 0.873, 5.14], [1.333, 7.797, 12.718], [2.468, 2.814, 14.757], [3.775, 3.103, 20.981], [6.153, 1.575, 16.774], [2.805, 3.382, 16.894], [8.976, 8.35, 22.936], [1.26, 8.24, 17.743], [10.273, 3.099, 22.564], [2.361, 8.351, 21.463], [5.025, 3.099, 22.566], [6.496, 10.099, 21.174], [3.293, 1.188, 13.554], [6.506, 0.613, 14.848], [9.025, 6.598, 20.978], [8.604, 9.948, 18.688], [8.975, 1.352, 22.936], [10.272, 6.598, 22.564], [10.274, 10.098, 22.565], [7.61, 1.349, 21.46], [1.28, 5.095, 17.708], [2.424, 8.515, 19.361], [7.485, 9.249, 15.521], [7.65, 5.202, 16.506], [9.025, 10.098, 20.978], [3.727, 8.352, 22.939], [5.862, 6.478, 13.782], [5.4, 2.946, 18.096], [3.726, 4.856, 22.94], [2.36, 4.852, 21.464], [4.287, 7.338, 16.451], [8.595, 9.16, 13.895], [0.917, 4.849, 22.986], [3.726, 1.352, 22.938], [8.976, 4.851, 22.937], [1.248, 6.601, 21.175], [1.725, 0.035, 14.573], [9.026, 3.099, 20.977], [6.169, 8.348, 22.984], [3.256, 9.08, 17.07], [6.498, 3.099, 21.175], [2.79, 1.293, 19.169], [5.024, 10.098, 22.565], [3.677, 3.065, 18.879], [7.62, 8.335, 19.364], [6.168, 1.349, 22.987], [5.842, 8.158, 15.218], [1.247, 3.099, 21.177], [1.247, 10.101, 21.176], [7.611, 4.849, 21.46], [8.246, 8.054, 16.908], [2.36, 1.35, 21.464], [7.476, 6.684, 18.164], [10.445, 9.618, 18.36], [7.61, 8.35, 21.461], [3.719, 10.043, 18.811], [2.514, 4.685, 19.228], [5.356, 0.207, 17.99], [3.775, 10.1, 20.98], [5.024, 6.598, 22.564], [6.496, 6.599, 21.173], [3.776, 6.602, 20.98], [7.805, 4.904, 19.256], [7.781, 0.197, 16.953], [0.918, 8.35, 22.988], [0.006, 3.592, 18.106], [8.078, 1.369, 19.304], [8.802, 3.226, 18.885], [5.57, 6.848, 17.837], [0.151, 6.606, 18.142], [0.918, 1.348, 22.988], [10.294, 1.912, 11.505], [6.168, 4.848, 22.986], [2.468, 6.578, 16.957], [0.514, 5.048, 15.506], [7.268, 4.015, 16.304], [6.404, 3.613, 15.496], [10.498, 4.548, 14.587], [2.085, 6.422, 12.292], [3.12, 2.693, 15.839], [5.102, 1.903, 13.054], [9.985, 4.075, 13.678], [1.471, 9.346, 14.862], [0.747, 8.994, 15.824], [1.995, 8.334, 14.126], [4.07, 1.81, 15.862], [7.823, 3.007, 17.019]]}, "structure_after_r2SCAN": {"cell_angstrom": [10.5, 10.5, 28.0], "elements": "O Si O Si O O O O O O Si O Si O O O O Si O Si O O O Si O O Si O O O O Si Si Si O O Si O Si O O O O O O O Si Si Si O Si O Si Si O Si O O O O Si O Si Si O O O O O O Si O O Hf O O Hf Hf Hf Hf O Hf O O Hf O Hf Hf Hf Hf O Hf O O O Hf O O Hf Hf O O O O O O O O O O O Hf Hf O O O O O Hf O Hf Hf O Hf Hf O O O Hf O O O O O O O Hf O O O O O O O C O C O C O O C O O O O", "tags": "011100111010010010100100011001100000111000110001110100000111101111111011211212222112122221111221122112222122121211212221211211122221121111121211111111111111", "positions_angstrom": [[3.092, 1.121, 7.378], [8.525, 8.818, 10.318], [4.481, 5.802, 14.944], [4.928, 9.125, 12.207], [2.183, 6.984, 5.587], [3.866, 6.94, 7.627], [1.593, 2.226, 9.357], [9.767, 8.341, 9.374], [2.498, 0.812, 11.742], [9.058, 6.115, 8.296], [2.504, 9.948, 10.857], [5.565, 9.463, 7.22], [1.804, 0.98, 8.343], [7.484, 4.467, 9.916], [3.583, 2.873, 5.564], [0.832, 9.074, 6.225], [8.02, 1.947, 10.209], [8.568, 6.41, 6.786], [2.021, 10.199, 9.322], [7.041, 9.083, 7.781], [3.903, 4.361, 7.861], [8.241, 7.693, 11.443], [1.005, 6.893, 7.898], [4.42, 4.039, 6.347], [9.868, 6.897, 5.896], [5.254, 7.567, 12.353], [6.452, 0.827, 13.187], [9.535, 0.22, 5.217], [8.294, 2.97, 7.847], [9.977, 3.652, 9.692], [4.014, 9.332, 10.856], [8.001, 0.454, 5.75], [0.483, 0.132, 5.952], [3.167, 1.306, 5.773], [6.786, 10.088, 5.012], [8.024, 4.979, 6.163], [1.702, 5.503, 10.961], [7.904, 6.451, 13.722], [6.265, 5.15, 10.615], [7.524, 7.674, 7.028], [7.779, 2.079, 5.571], [0.487, 0.898, 7.399], [7.197, 8.943, 9.374], [10.345, 7.261, 12.951], [7.997, 10.326, 7.279], [5.934, 3.531, 6.553], [3.774, 6.914, 5.983], [8.457, 3.261, 9.405], [0.632, 2.838, 10.501], [1.491, 8.838, 11.52], [7.532, 3.424, 6.495], [5.378, 5.866, 9.524], [3.947, 5.738, 8.734], [5.308, 9.598, 5.623], [4.627, 8.132, 5.271], [0.841, 7.464, 6.374], [4.285, 0.281, 5.205], [5.934, 4.952, 12.101], [6.299, 10.018, 12.191], [8.989, 10.176, 11.014], [8.806, 1.211, 11.43], [4.343, 5.45, 5.519], [10.315, 6.865, 9.012], [8.764, 7.597, 13.009], [4.099, 9.732, 13.457], [0.349, 6.134, 10.332], [1.487, 3.945, 11.326], [2.844, 5.682, 9.854], [7.911, 1.446, 12.752], [1.712, 0.873, 5.14], [1.353, 7.711, 12.668], [2.525, 2.693, 14.677], [3.879, 2.938, 20.87], [6.238, 1.368, 16.696], [2.895, 3.226, 16.812], [9.08, 8.184, 22.824], [1.313, 8.07, 17.665], [10.376, 2.933, 22.453], [2.465, 8.185, 21.352], [5.128, 2.933, 22.454], [6.6, 9.933, 21.062], [3.342, 1.036, 13.519], [6.526, 0.408, 14.772], [9.129, 6.432, 20.867], [8.692, 9.805, 18.624], [9.079, 1.186, 22.824], [10.376, 6.432, 22.452], [10.378, 9.932, 22.453], [7.713, 1.183, 21.349], [1.341, 4.928, 17.625], [2.516, 8.344, 19.244], [7.528, 9.048, 15.467], [7.565, 5.04, 16.389], [9.128, 9.932, 20.867], [3.83, 8.186, 22.828], [5.881, 6.319, 13.733], [5.484, 2.708, 18.022], [3.83, 4.69, 22.829], [2.464, 4.686, 21.353], [4.31, 7.184, 16.364], [8.603, 8.982, 13.822], [1.021, 4.684, 22.875], [3.83, 1.186, 22.827], [9.08, 4.685, 22.825], [1.351, 6.435, 21.064], [1.751, -0.067, 14.537], [9.13, 2.934, 20.866], [6.273, 8.182, 22.873], [3.28, 8.924, 16.949], [6.602, 2.933, 21.064], [2.896, 1.128, 19.052], [5.128, 9.932, 22.454], [3.762, 2.904, 18.79], [7.702, 8.179, 19.242], [6.272, 1.183, 22.875], [5.872, 7.978, 15.118], [1.351, 2.934, 21.065], [1.351, 9.935, 21.064], [7.714, 4.683, 21.349], [8.3, 7.793, 16.767], [2.463, 1.185, 21.353], [7.499, 6.52, 18.089], [10.522, 9.457, 18.278], [7.713, 8.184, 21.35], [3.793, 9.872, 18.702], [2.588, 4.522, 19.124], [5.447, -0.08, 17.822], [3.879, 9.935, 20.869], [5.127, 6.433, 22.453], [6.6, 6.433, 21.062], [3.88, 6.436, 20.869], [7.878, 4.74, 19.135], [7.887, 0.008, 16.853], [1.022, 8.184, 22.877], [0.062, 3.426, 17.994], [8.126, 1.213, 19.185], [8.864, 3.063, 18.775], [5.591, 6.73, 17.765], [0.233, 6.437, 18.092], [1.022, 1.183, 22.877], [10.315, 1.84, 11.491], [6.272, 4.682, 22.875], [2.5, 6.403, 16.824], [0.455, 4.886, 15.438], [7.264, 3.828, 16.198], [6.405, 3.382, 15.4], [10.425, 4.389, 14.525], [2.134, 6.348, 12.264], [3.178, 2.536, 15.756], [5.137, 1.748, 12.985], [9.898, 3.917, 13.619], [1.491, 9.243, 14.815], [0.761, 8.871, 15.76], [2.013, 8.244, 14.064], [4.096, 1.615, 15.764], [7.888, 2.859, 16.901]]}, "run_times": ["melt and quench of 2 cells with the learned potential PET-MAD, 64 runs (156 atoms): 2,138 to 4,787 s each on 4 vCPUs (AMD EPYC, Intel Xeon).", "r²SCAN relaxation, 121 runs (156 atoms): 128 to 679 s each on 16 vCPUs (AMD EPYC, Intel Xeon).", "HSE06 single point, 3 runs (156 atoms): 426 to 552 s each on 16 vCPUs (AMD EPYC)."]}